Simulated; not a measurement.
{"title": "A matched pair for the selective deposition of Mo: MoCl₅, with MeSO₃H as the inhibitor, on TiN(100) and on SiO₂", "precursor": "MoCl₅ [molybdenum pentachloride]", "inhibitor": "MeSO₃H [methanesulfonic acid]", "co-reactant": "H₂ [hydrogen]", "series": ["Selective deposition: each precursor, after MeSO₃H [methanesulfonic acid], on two surfaces. The first is bare TiN(100), and the second is amorphous SiO₂ with 4.1 OH per nm²", "Selective deposition: MoCl₅ [molybdenum pentachloride], after each inhibitor, on two surfaces. The first is bare TiN(100), and the second is amorphous SiO₂ with 4.1 OH per nm²"], "method": "Plane-wave PAW DFT, on periodic slabs. Learned potentials quenched any glass and proposed the poses and paths, and r²SCAN+rVV10 refined the lowest, so it gives the structures, bond lengths and charges. The other functionals' energies are single points on those structures, with hybrids only where the slab has a gap. A lower pose or path may exist, and only a few sorts of first reaction were searched. On a layer those were up to three sorts at what is left of the surface, and one attack on the inhibitor.", "known_errors": "Such calculations failed our test of whether they predict a measured selectivity. A kinetic rule, which we fixed beforehand, turned their energies into a call of growth on one surface, on the other, or with no selectivity. It was right for 22 of 50 published cases (44%), where always saying “no selectivity” is right for 25. Of the 25 selective cases it got 6 and had 3 backwards, and it called 9 of the other 25 selective. Where all the functionals agreed it was right for 19 of 38. On 24 further cases it got 11, as does that same guess. This tests the slabs, the energies and that rule together, and says nothing of any one energy's accuracy. The simpler comparisons of rates that are given here weren't tested themselves, and neither they nor the methods' agreement should be read as a forecast of whether or where a film grows. Each surface is one small, ideal patch, which is taken to stay as it is. A rate is that of the most reactive site that was found, however scarce, so a face with few such sites can seem as reactive as one with many. Steps, grain boundaries, dirt, later reactions, the precursor's decomposition in the gas and the growth of nuclei are left out, so a ratio of first steps' rates isn't a film's selectivity. This method's transition states missed our check against measurements: r²SCAN+rVV10 put 18 of 19, mostly of small molecules on silicon and metals, lower against the gas than experiments do, and was off by 0.38 eV on average (76% of their mean size, or 3.7 decades in a rate at 250 °C), and rev-vdW-DF2 by 0.30 eV (59%). A second check judged r²SCAN+rVV10's mean errors by pass marks that we fixed beforehand. Its measurements are mostly of small molecules, and its desorptions mostly of weakly bound ones, near 200 K. The 55 free-energy barriers to desorption from metals were 22% off, mostly too high, which passes, but is no better than guessing one value for all (rev-vdW-DF2 was 30% off, mostly too low, and misses). Without Au and Ag r²SCAN+rVV10's error is 32%, which would miss. The 31 on bare oxides and graphite were 18% off, which passes (rev-vdW-DF2 was 29% off, and misses). The 20 prefactors of desorption were 1.5 decades off, mostly too high, which only just passes, but is no better than guessing one value for all. The 16 free-energy barriers to a first reaction on metals were 26% off, mostly too low, which misses (rev-vdW-DF2 was 26% off, mostly too low, and misses). The 14 free-energy barriers to a layer's decomposition on metals were 51% off, mostly too high, which misses, and is no better than guessing one value for all (rev-vdW-DF2 was 50% off, and misses). The worst was four times too high, in a perfect layer that left its fragments no free site, and 3 more layers gave no value. The 10 chances that a precursor reacts at a collision were 4.2 decades off, too high in 8, which misses, and is no better than guessing one value for all (rev-vdW-DF2 was 4.0 decades off, too high in 8, and misses). About half of those references are our estimates from the dose that saturates a face, whereas the calculation is for its best site. The 12 chances that H₂ or CH₄ reacts at a collision with a metal were 1.6 decades off, too high in 12, which passes (rev-vdW-DF2 was 1.0 decades off, too high in 10, and passes). The 43 full layers' densities were 27% off, which misses. On metals the outcome was right for 42 of 43 molecules that react on heating, and 18 of 27 that leave whole, which misses. Another 5 of its slowest cases hadn't ended. No rate was checked for a precursor of Mo, Ru or Hf, on a native oxide, or for any precursor on a layer. The SiO₂ slab isn't in its lowest form. The values here count from the slab as it was prepared, unless they say otherwise.", "definitions": "Energies are electronic ones, in eV, with no zero-point term. A binding energy, a top and a reaction energy count from the surface and the molecule apart, and are negative where they lie lower. A reaction's top is its highest saddle, or what stands in for one, and its products may lie higher still. Its barrier is that top above the whole molecule's bound state, as it's given. No barrier was searched between that state and the gas or a path's start, so the desorption barrier is taken as the binding's size. A reaction's values are those of the site where its path was followed, and its product may lie lower at another. A table of the fastest reaction's rates takes each method's own fastest at each temperature. But on a layer each reaction's way in from the gas was followed too, and gives the top where it's the harder step. A layer's loss counts from the intact layer, with any co-reactant apart. It's that of one of the better-held molecules, so a weaker one may go sooner, and the last ones later. A method that has no value for it is given r²SCAN+rVV10's in the fates. Those and the uptakes are a freshly dosed layer's, before any co-reactant. A star marks what is bound to the surface, and ·H a molecule or ligand that has taken up a hydrogen.", "rates": {"about": "Rates are by transition-state theory, from each named method's energies on r²SCAN+rVV10's structures, with a value for each temperature. The spread is the range of the methods' logarithms. rev-vdW-DF2 and optB88-vdW are close kin, so their agreement shows little. Gases are ideal, with their translation, rigid rotation, symmetry number and spin. Calculated vibrations are r²SCAN+rVV10's harmonic ones, of the whole molecule and of the surface's light atoms that it engages. A small imaginary one counts as real, and any under 50 cm⁻¹ is raised to that. Vibrations from the clean face are r²SCAN+rVV10's harmonic ones for the same sort of state without the inhibitor, so they leave out any entropy that crowding takes. Estimated vibrations come from a rule of ours, which turns a gas's rigid motions into soft vibrations and is fitted to calculated ones, so their prefactors are only typical ones. On 919 calculated states, most of them outside that fit, it misses the free energy's thermal part by 12% on average (about 13-fold in a rate at 280 °C), and by far more with bulky ligands, so it's shifted to match a like calculated state where there is one. Every site is taken to cover 0.2 nm², to match the calculated one, to ignore its neighbours and to trap each molecule that strikes it while it's empty. Desorption follows from that by detailed balance. “At once” marks a constant over kT/h, about 10¹³ s⁻¹, where this theory fails and no spread is given. A reaction's rate is how fast an unreacted site is converted for good, if that were its only reaction. A product can fall back until its by-product leaves, or until a further step uses it up, which is assumed to take a second. Only the time that a site spends unreacted is counted, so a rate can exceed that step's. A reaction with no barrier, whose product lies below the bound molecule, is taken straight from the gas, with no wait as that molecule, so its rate is an upper limit. A layer's group that leaves as a molecule counts as lost only once it's in the gas. An H atom that splits off an arriving molecule on a metal is assumed not to return. The rate includes the wait for a molecule, so it can't exceed the collisions, and methods that all reach that limit may still differ on the barrier. Tunnelling, other conformers and a weakly bound molecule's free gliding are left out, so the spread isn't the whole error. These are single steps on an ideal face, and not rates of growth.", "celsius": [250, 400, 550], "pressures_Pa": {"precursor": 10, "inhibitor": 100, "co-reactant": 100}}, "surfaces": {"TiN(100)": {"is": "bare TiN(100)", "work_function_eV": {"r²SCAN+rVV10": 2.79}}, "SiO₂": {"is": "amorphous SiO₂ with 4.1 OH per nm²", "note": "This is one patch of 1.5 nm² of one glass, whose sites differ from each other and from other patches'. It has strained small rings, and hollows about 5 Å deep.", "slab's_band_edges_from_the_vacuum_eV": {"r²SCAN+rVV10": {"highest_filled": -8.15, "lowest_empty": -1.93}, "HSE06-D3(BJ)": {"highest_filled": -9.09, "lowest_empty": -1.75}}}}, "precursor_on_the_clean_surfaces": {"TiN(100)": {"cell": "1.16 nm², 104 atoms before the gas, 3×3 k-points and 510 eV", "whole_molecule": {"held_by": "4 bonds between its Cl and the face's Ti and 1 bond between its Mo and the face's N", "shortest_distances_Å": {"its Cl to the face's Ti": 2.42, "its Mo to the face's N": 2.23}, "its_most_stretched_bond": "Mo–Cl, by 10%", "bader_charge_of_the_bound_molecule_e": -1.43, "binding_energy_eV": {"r²SCAN+rVV10": -6.57, "rev-vdW-DF2": -5.69, "optB88-vdW": -5.89, "spread": "0.88 eV (13%)"}, "vibrations": "calculated", "desorption": {"log10_prefactor_per_second_at_400_C": 18.9, "log10_rate_constant_per_second": {"r²SCAN+rVV10": [-43.1, -29.3, -20.5], "rev-vdW-DF2": [-34.6, -22.7, -15.1], "optB88-vdW": [-36.6, -24.2, -16.4], "spread": [8.5, 6.6, 5.4]}}}, "fastest_reaction_by_r²SCAN+rVV10_at_400_C": {"equation": "MoCl₅ → MoCl₄* + Cl*", "doubts": ["Some of these results are doubtful; see the notes after them."], "sort": "scission of its Mo–Cl bond", "lengths_at_its_top_Å": {"Mo–Cl, parting": 3.46}, "bader_charge_of_the_gas's_atoms_at_its_end_e": -1.78, "reaction_energy_eV": {"r²SCAN+rVV10": -6.79, "rev-vdW-DF2": -5.97, "optB88-vdW": -6.19, "spread": "0.82 eV (12%)"}, "vibrations": "calculated", "log10_prefactor_per_second_at_400_C": 12.8, "notes_on_the_results": {"doubts": ["By r²SCAN+rVV10 at 400 °C its product mostly falls back, so its rate rests on the assumed further step, and would be higher if that is quicker."]}}}, "SiO₂": {"cell": "1.45 nm², 101 atoms before the gas, 1×1 k-points and 540 eV", "whole_molecule": {"held_by": "1 bond between its Mo and the face's O and 1 hydrogen bond between its Cl and the face's H", "shortest_distances_Å": {"its Mo to the face's O": 2.28, "its Cl to the face's H": 2.11}, "bader_charge_of_the_bound_molecule_e": -0.04, "binding_energy_eV": {"r²SCAN+rVV10": -1.08, "rev-vdW-DF2": -0.9, "optB88-vdW": -1.18, "HSE06-D3(BJ)": -1.15, "spread": "0.28 eV (26%)"}, "vibrations": "calculated", "desorption": {"log10_prefactor_per_second_at_400_C": 17.6, "log10_rate_constant_per_second": {"r²SCAN+rVV10": [8.3, 10.4, 11.7], "rev-vdW-DF2": [10.0, 11.7, 12.8], "optB88-vdW": [7.4, 9.7, 11.1], "HSE06-D3(BJ)": [7.6, 9.9, 11.3], "spread": [2.6, 2.0, 1.7]}}}, "fastest_reaction_by_r²SCAN+rVV10_at_400_C": {"equation": "O–H* + MoCl₅ → O–MoCl₄* + HCl", "doubts": ["Some of these results are doubtful; see the notes after them."], "sort": "exchange of its Cl with the face's O–H", "lengths_at_its_top_Å": {"O–H, parting": 1.83, "H–Cl, forming": 1.31, "Mo–O, forming": 1.96}, "reaction_energy_with_the_by_product_in_the_gas_eV": {"r²SCAN+rVV10": -0.2, "rev-vdW-DF2": -0.15, "optB88-vdW": -0.4, "HSE06-D3(BJ)": -0.35, "spread": "0.25 eV (125%)"}, "the_same_with_the_product_settled_to_a_lower_form_which_the_rates_do_not_use_eV": {"r²SCAN+rVV10": -0.67, "rev-vdW-DF2": -0.5, "optB88-vdW": -0.65, "HSE06-D3(BJ)": -0.72, "spread": "0.22 eV (33%)"}, "desorption_barrier_of_the_by_product_eV": {"r²SCAN+rVV10": 0.34, "rev-vdW-DF2": 0.31, "optB88-vdW": 0.4, "HSE06-D3(BJ)": 0.37, "spread": "0.09 eV (26%)"}, "vibrations": "calculated", "log10_prefactor_per_second_at_400_C": 13.3, "notes_on_the_results": {"doubts": ["Another proposed path, which might be lower, came to nothing in DFT."]}}, "other_reactions": [{"equation": "MoCl₅ → MoCl₄* + Cl*", "no_result": "DFT followed it, but its top, its product or its rate was unsound, so its values are left out. As calculated it wasn't clearly faster than those that are given, though it might be."}]}}, "inhibitor_on_the_clean_surfaces": {"TiN(100)": {"cell": "1.16 nm², 104 atoms before the gas, 3×3 k-points and 540 eV", "whole_molecule": {"held_by": "2 bonds between its O and the face's Ti", "shortest_distances_Å": {"its O to the face's Ti": 2.34}, "bader_charge_of_the_bound_molecule_e": -0.06, "binding_energy_eV": {"r²SCAN+rVV10": -0.97, "rev-vdW-DF2": -0.8, "optB88-vdW": -0.92, "spread": "0.17 eV (18%)"}, "vibrations": "calculated", "desorption": {"log10_prefactor_per_second_at_400_C": 16.8, "log10_rate_constant_per_second": {"r²SCAN+rVV10": [8.6, 10.5, 11.6], "rev-vdW-DF2": [10.2, 11.7, 12.6], "optB88-vdW": [9.1, 10.8, 11.9], "spread": [1.6, 1.2, 1.0]}}}, "fastest_reaction_by_r²SCAN+rVV10_at_400_C": {"equation": "MeSO₃H → O₃SMe* + H*, by O–H scission, with the H going to the face's N", "doubts": ["Some of these results are doubtful; see the notes after them."], "sort": "scission of its O–H bond at the face's N", "bader_charge_of_the_gas's_atoms_at_its_end_e": -0.45, "reaction_energy_eV": {"r²SCAN+rVV10": -2.48, "rev-vdW-DF2": -2.11, "optB88-vdW": -2.27, "spread": "0.37 eV (15%)"}, "vibrations": "calculated", "notes_on_the_results": {"doubts": ["No barrier was found on the path to its product, so its rate is an upper limit."]}}, "other_reactions": [{"equation": "MeSO₃H → CH₃SO₂* + HO*", "r²SCAN+rVV10": {"reaction_energy_eV": -4.11}, "notes_on_the_results": {"doubts": ["No path was found."]}}]}, "SiO₂": {"cell": "1.45 nm², 101 atoms before the gas, 1×1 k-points and 540 eV", "whole_molecule": {"held_by": "1 hydrogen bond between its H and the face's O and 2 hydrogen bonds between its O and the face's H", "shortest_distances_Å": {"its H to the face's O": 1.59, "its O to the face's H": 1.75}, "its_most_stretched_bond": "O–H, by 4%", "bader_charge_of_the_bound_molecule_e": -0.02, "binding_energy_eV": {"r²SCAN+rVV10": -1.24, "rev-vdW-DF2": -1.16, "optB88-vdW": -1.35, "HSE06-D3(BJ)": -1.32, "ωB97M-V": -1.25, "spread": "0.19 eV (15%)"}, "vibrations": "calculated", "desorption": {"log10_prefactor_per_second_at_400_C": 18.0, "log10_rate_constant_per_second": {"r²SCAN+rVV10": [7.1, 9.5, 11.1], "rev-vdW-DF2": [7.8, 10.1, 11.5], "optB88-vdW": [6.0, 8.7, 10.4], "HSE06-D3(BJ)": [6.2, 8.9, 10.5], "ωB97M-V": [7.0, 9.5, 11.0], "spread": [1.8, 1.4, 1.1]}}}, "fastest_reaction_by_r²SCAN+rVV10_at_400_C": {"equation": "OH* + MeSO₃H → O₃SMe* + H₂O", "sort": "condensation of its O–H with the face's O–H group", "lengths_at_its_top_Å": {"O–H, parting": 1.3, "Si–O, parting": 1.74, "H–O, forming": 1.12, "Si–O, forming": 2.12}, "reaction_energy_with_the_by_product_in_the_gas_eV": {"r²SCAN+rVV10": -0.4, "rev-vdW-DF2": -0.35, "optB88-vdW": -0.44, "HSE06-D3(BJ)": -0.45, "ωB97M-V": -0.42, "spread": "0.10 eV (25%)"}, "desorption_barrier_of_the_by_product_eV": {"r²SCAN+rVV10": 0.44, "rev-vdW-DF2": 0.35, "optB88-vdW": 0.39, "HSE06-D3(BJ)": 0.37, "ωB97M-V": 0.43, "spread": "0.09 eV (20%)"}, "vibrations": "calculated", "log10_prefactor_per_second_at_400_C": 11.0}, "other_reactions": [{"equation": "MeSO₃H → O₃SMe* + H*, by O–H scission, opening one of the face's Si–O bonds", "r²SCAN+rVV10": {"reaction_energy_eV": -1.16}, "notes_on_the_results": {"doubts": ["At 400 °C its product mostly falls back.", "A path with a saddle 0.14 eV lower was passed over, for its poorer product or its other stages."]}}]}}, "inhibitor_layers": {"TiN(100)": {"form": "a layer of CH₃SO₃ from MeSO₃H, held by O–Ti bonds (MeSO₃H → CH₃SO₃* + ½ H₂)", "doubts": ["Some of these results are doubtful; see the notes after them."], "molecules_in_the_cell": 10, "molecules_per_nm2": 5.6, "height_Å": 4.5, "bonds_to_the_face": {"O–Ti": {"for_each_molecule": 2.0, "mean_Å": 2.04}}, "share_of_the_face_hidden_from_above": 1.0, "widest_opening_from_above_Å": 0.0, "widest_opening_with_one_missing_Å": 3.0, "energy_of_adding_the_first_eV": {"r²SCAN+rVV10": -3.04, "rev-vdW-DF2": -2.67, "optB88-vdW": -2.86, "spread": "0.37 eV (12%)"}, "loss_by_heat": {"equation": "CH₃O₃S* → CH₃O₂S* + O*", "doubts": ["An acid's layer on a metal may also decompose by C–H scission, which wasn't searched, and so may go far sooner than this.", "Some of these results are doubtful; see the notes after them."], "reaction_energy_eV": {"r²SCAN+rVV10": 1.74, "rev-vdW-DF2": 1.55, "optB88-vdW": 1.37, "spread": "0.37 eV (21%)"}, "vibrations": "calculated and estimated", "log10_rate_of_crossing_its_top_per_molecule_per_second": {"r²SCAN+rVV10": [-5.6, -1.3, 1.5], "rev-vdW-DF2": [-3.3, 0.5, 3.0], "optB88-vdW": [-2.1, 1.4, 3.7], "spread": [3.5, 2.7, 2.2]}, "notes_on_the_results": {"doubts": ["By r²SCAN+rVV10 at 400 °C its product mostly falls back, so its rate of crossing is an upper limit on its decomposing by this path.", "In CH₃O₃S* → CH₃O₂S* + O* nothing was followed to the gas. Its products lie where the path ended, which may be far above their lowest places. So the molecule may decompose nearly as fast as it crosses that top."]}}, "loss_by_H₂": {"equation": "CH₃O₃S* + H₂ → MeSO₃H + H*", "reaction_energy_with_the_by_product_in_the_gas_eV": {"r²SCAN+rVV10": 3.37, "rev-vdW-DF2": 3.03, "optB88-vdW": 3.29, "spread": "0.34 eV (10%)"}, "vibrations": "calculated", "log10_rate_per_molecule_per_second": {"r²SCAN+rVV10": [-22.6, -16.1, -12.4], "rev-vdW-DF2": [-21.3, -15.7, -12.1], "optB88-vdW": [-22.1, -16.1, -12.4], "spread": [1.3, 0.4, 0.3]}}, "notes_on_the_results": {"doubts": ["The program warned of the cell with 11 molecules (density in vacuum)."]}}, "SiO₂": {"form": "a layer of CH₃SO₃ from MeSO₃H, held by O–Si bonds, in place of some of the face's OH (MeSO₃H + OH* → CH₃SO₃* + H₂O)", "molecules_in_the_cell": 5, "molecules_per_nm2": 3.4, "height_Å": 2.5, "bonds_to_the_face": {"O–Si": {"for_each_molecule": 1.0, "mean_Å": 1.65}}, "hydrogen_bonds": {"the face's O–H to its O": {"for_each_molecule": 0.2, "mean_Å": 1.81}}, "share_of_the_face_hidden_from_above": 0.73, "widest_opening_from_above_Å": 3.4, "widest_opening_with_one_missing_Å": 4.1, "face's_protons_left_in_the_cell": {"O–H": 1}, "energy_of_adding_the_first_eV": {"r²SCAN+rVV10": -0.46, "rev-vdW-DF2": -0.4, "optB88-vdW": -0.51, "HSE06-D3(BJ)": -0.53, "ωB97M-V": -0.5, "spread": "0.13 eV (28%)"}, "loss_by_heat": {"equation": "CH₃O₃S* + H* → MeSO₃H", "doubts": ["Some of these results are doubtful; see the notes after them."], "reaction_energy_with_the_by_product_in_the_gas_eV": {"r²SCAN+rVV10": 1.88, "rev-vdW-DF2": 1.63, "optB88-vdW": 1.84, "HSE06-D3(BJ)": 1.91, "ωB97M-V": 1.87, "spread": "0.28 eV (15%)"}, "vibrations": "calculated", "log10_rate_per_molecule_per_second": {"r²SCAN+rVV10": [1.0, 4.7, 6.5], "rev-vdW-DF2": [3.4, 6.1, 7.4], "optB88-vdW": [1.4, 5.0, 6.9], "HSE06-D3(BJ)": [0.7, 4.4, 6.2], "ωB97M-V": [1.1, 4.6, 6.3], "spread": [2.7, 1.7, 1.2]}, "notes_on_the_results": {"doubts": ["A stretch of its way has no located saddle, and a higher one may lie there.", "The step CH₃O₃S* + H* → MeSO₃H uses up a cell's 1 remaining acidic H, so by itself it can take at most 1 of its 5 molecules, and only thins the layer.", "The layer is crowded, in that its weakest molecule gains 0.5 eV less than a lone one in r²SCAN+rVV10. Any one molecule's loss can relieve that, so a fast loss may only thin the layer."]}}, "loss_by_H₂": {"equation": "CH₃O₃S* + H₂ → MeSO₃H + H*", "doubts": ["Some of these results are doubtful; see the notes after them."], "reaction_energy_with_the_by_product_in_the_gas_eV": {"r²SCAN+rVV10": 1.33, "rev-vdW-DF2": 1.16, "optB88-vdW": 1.34, "HSE06-D3(BJ)": 1.23, "ωB97M-V": 1.32, "spread": "0.18 eV (14%)"}, "vibrations": "calculated", "log10_rate_per_molecule_per_second": {"r²SCAN+rVV10": [-13.4, -9.8, -7.4], "rev-vdW-DF2": [-13.1, -9.5, -7.2], "optB88-vdW": [-13.8, -10.0, -7.6], "HSE06-D3(BJ)": [-13.4, -9.7, -7.4], "ωB97M-V": [-14.8, -10.8, -8.3], "spread": [1.7, 1.3, 1.1]}, "notes_on_the_results": {"doubts": ["The layer is crowded, in that its weakest molecule gains 0.5 eV less than a lone one in r²SCAN+rVV10. Any one molecule's loss can relieve that, so a fast loss may only thin the layer."]}}}}, "precursor_on_a_full_layer": {"TiN(100)": {"note": "These take the layer as given, though r²SCAN+rVV10 doesn't show it to stay at 550 °C.", "cell": "1.78 nm², with 240 atoms in the slab and its layer, 2×2 k-points and a cutoff of 540 eV", "doubts": ["Some of these results are doubtful; see the notes after them."], "whole_molecule": {"held_by": "the charge that it has traded with the surface, with no bond or hydrogen bond, going by distances", "shortest_distances_Å": {"its Cl to an inhibitor's H": 2.65}, "height_of_its_Mo_above_the_undisturbed_layer's_highest_heavy_atom_Å": 3.7, "bader_charge_of_the_bound_molecule_e": -0.57, "binding_energy_eV": {"r²SCAN+rVV10": -1.07, "rev-vdW-DF2": -0.81, "optB88-vdW": -1.03, "spread": "0.26 eV (24%)"}, "vibrations": "estimated", "desorption": {"log10_prefactor_per_second_at_400_C": 16.8, "log10_rate_constant_per_second": {"r²SCAN+rVV10": [7.9, 9.9, 11.2], "rev-vdW-DF2": [10.4, 11.9, 12.8], "optB88-vdW": [8.3, 10.2, 11.4], "spread": [2.5, 2.0, 1.6]}}}, "notes_on_the_results": {"doubts": ["The bound precursor is partly or wholly an ion, with no bond to the face or the layer. Such ions repel, so this binding holds only for about one to a cell, and doesn't show that they would fill the sites. No hybrid checked that transfer of charge, which semilocal functionals tend to overstate."]}}, "SiO₂": {"note": "These take the layer as given, though r²SCAN+rVV10 doesn't show it to stay at 250 or 400 or 550 °C.", "cell": "1.45 nm², with 131 atoms in the slab and its layer, 1×1 k-points and a cutoff of 540 eV", "doubts": ["Some of these results are doubtful; see the notes after them."], "not_searched": ["The clean face's reaction MoCl₅ → MoCl₄* + Cl* wasn't searched here."], "whole_molecule": {"held_by": "bonding of its Mo to an inhibitor's O", "shortest_distances_Å": {"its Mo to an inhibitor's O": 2.32}, "height_of_its_Mo_above_the_undisturbed_layer's_highest_heavy_atom_Å": 1.5, "bader_charge_of_the_bound_molecule_e": -0.05, "binding_energy_eV": {"r²SCAN+rVV10": -0.78, "rev-vdW-DF2": -0.61, "optB88-vdW": -0.82, "HSE06-D3(BJ)": -0.81, "spread": "0.21 eV (27%)"}, "vibrations": "estimated", "desorption": {"log10_prefactor_per_second_at_400_C": 17.6, "log10_rate_constant_per_second": {"r²SCAN+rVV10": [10.6, 12.2, 13.2], "rev-vdW-DF2": [12.3, "at once", "at once"], "optB88-vdW": [10.2, 11.9, 12.9], "HSE06-D3(BJ)": [10.3, 12.0, 13.0], "spread": [2.1, null, null]}}}, "other_reactions": [{"equation": "O–H* + MoCl₅ → O–MoCl₄* + HCl", "doubts": ["Its way in between the inhibitors wasn't followed all the way from the gas, and may have a higher point."], "r²SCAN+rVV10": {"reaction_energy_with_the_by_product_in_the_gas_eV": 1.13}}], "notes_on_the_results": {"doubts": ["D3's coefficients for Mo switch near these structures, by a step of about 0.08 eV for each such atom, so HSE06-D3(BJ)'s values are less sure."]}}}, "precursor_on_a_layer_with_one_molecule_missing": {"TiN(100)": {"note": "These take the layer as given, though r²SCAN+rVV10 doesn't show it to stay at 550 °C.", "cell": "1.78 nm², with 232 atoms in the slab and its layer, 2×2 k-points and a cutoff of 540 eV", "doubts": ["Some of these results are doubtful; see the notes after them."], "whole_molecule": {"held_by": "the charge that it has traded with the surface, with no bond or hydrogen bond, going by distances", "shortest_distances_Å": {"its Cl to an inhibitor's H": 2.44}, "height_of_its_Mo_above_the_undisturbed_layer's_highest_heavy_atom_Å": 1.6, "bader_charge_of_the_bound_molecule_e": -0.76, "binding_energy_eV": {"r²SCAN+rVV10": -1.61, "rev-vdW-DF2": -1.1, "optB88-vdW": -1.43, "spread": "0.51 eV (32%)"}, "vibrations": "estimated", "desorption": {"log10_prefactor_per_second_at_400_C": 16.8, "log10_rate_constant_per_second": {"r²SCAN+rVV10": [2.7, 5.9, 7.8], "rev-vdW-DF2": [7.7, 9.7, 11.0], "optB88-vdW": [4.4, 7.2, 8.9], "spread": [5.0, 3.8, 3.2]}}}, "notes_on_the_results": {"doubts": ["The bound precursor is partly or wholly an ion, with no bond to the face or the layer. Such ions repel, so this binding holds only for about one to a cell, and doesn't show that they would fill the sites. No hybrid checked that transfer of charge, which semilocal functionals tend to overstate."]}}, "SiO₂": {"note": "These take the layer as given, though r²SCAN+rVV10 doesn't show it to stay at 250 or 400 or 550 °C.", "cell": "1.45 nm², with 125 atoms in the slab and its layer, 1×1 k-points and a cutoff of 540 eV", "not_searched": ["The clean face's reaction MoCl₅ → MoCl₄* + Cl* wasn't searched here."], "whole_molecule": {"held_by": "bonding of its Mo to an inhibitor's O", "shortest_distances_Å": {"its Mo to an inhibitor's O": 2.26}, "height_of_its_Mo_above_the_undisturbed_layer's_highest_heavy_atom_Å": 0.3, "bader_charge_of_the_bound_molecule_e": -0.07, "binding_energy_eV": {"r²SCAN+rVV10": -0.96, "rev-vdW-DF2": -0.8, "optB88-vdW": -1.04, "HSE06-D3(BJ)": -1.01, "spread": "0.24 eV (25%)"}, "vibrations": "estimated", "desorption": {"log10_prefactor_per_second_at_400_C": 18.2, "log10_rate_constant_per_second": {"r²SCAN+rVV10": [9.2, 11.2, 12.5], "rev-vdW-DF2": [10.7, 12.4, "at once"], "optB88-vdW": [8.3, 10.6, 11.9], "HSE06-D3(BJ)": [8.7, 10.9, 12.2], "spread": [2.4, 1.8, null]}}}, "other_reactions": [{"equation": "O–H* + MoCl₅ → O–MoCl₄* + HCl", "doubts": ["Some of these results are doubtful; see the notes after them."], "r²SCAN+rVV10": {"reaction_energy_with_the_by_product_in_the_gas_eV": 0.34}, "notes_on_the_results": {"doubts": ["Its saddle wasn't followed down to the reactants and the products."]}}]}}, "comparison": {"about": "These are calculated steps on ideal slabs, and no forecast of whether or where a film grows, even where the methods agree. A rule that we built on such steps called 22 of 50 published cases of selective deposition rightly (44%), where always saying “no selectivity” gets 25. What follows comes from the same states as the rates above. The precursor's uptake is how often an empty site gains it for at least a second. Where the bound molecule stays that long, every collision is assumed to count, less any that a calculated saddle before that state turns back. Otherwise it's the collisions times the chance of its likeliest reaction that leaves its central atom there. It has a range where a product can fall back or carry that atom off, or where the whole molecule, if it ignored its neighbours, would fill most sites but leaves within a second, as the further step that uses that state up takes a second or no time. Where r²SCAN+rVV10 has a by-product leave within that second, its calculated exit is the further step, and gives no range. By our own criterion the inhibitor stays where a lone molecule takes the layer's form within 100 s at 100 Pa, and then can't return to the gas within a second. A form that loses an H to a metal, or an acidic one to a bare metallic nitride's N or a metal's adsorbed O (whose hop to the metal is assumed), stays instead unless it's over 0.2 eV uphill in free energy, with that H adsorbed or gone as H₂ at 0.1 Pa, and always where we lack the H's energy. The layer is then taken to be complete, unless heat removes one of its molecules, or takes one over the top of a scission on a metal (other than a β hydrogen's), within a second, which may only thin it, and the precursor then has no rate. Nor has it where a form that wouldn't last crosses such a top, or loses one of two fragments other than H, sooner than it returns to the gas. Otherwise, where no form stays the surface is taken to be clean, though a few molecules may still break there, and where only another form does, whose layer wasn't calculated, the precursor has no rate. A layer is full by our own cut-off on what a further molecule gains, and a missing molecule's site is as it was before the inhibitor came. Further bonds, cross-links and reactions of a molecule's leftover ligands are left out, and only a few sorts of loss were searched. A form that has given off a by-product is assumed not to return, though on a hydroxylated oxide it might, by taking a neighbouring OH's proton.", "the_inhibitor's_fate": {"TiN(100)": {"note": "These leave out a possible way of decomposing, which wasn't searched.", "r²SCAN+rVV10": ["stays", "stays", "thins or decomposes"], "rev-vdW-DF2": ["stays", "may decompose", "thins or decomposes"], "optB88-vdW": ["stays", "thins or decomposes", "thins or decomposes"]}, "SiO₂": {"r²SCAN+rVV10": ["is thinned by heat", "is thinned by heat", "is thinned by heat"], "rev-vdW-DF2": ["is thinned by heat", "is thinned by heat", "is thinned by heat"], "optB88-vdW": ["is thinned by heat", "is thinned by heat", "is thinned by heat"], "HSE06-D3(BJ)": ["is thinned by heat", "is thinned by heat", "is thinned by heat"], "ωB97M-V": ["is thinned by heat", "is thinned by heat", "is thinned by heat"]}}, "log10_of_the_precursor's_uptake_on_TiN(100)_over_that_on_SiO₂": {"without the inhibitor": {"r²SCAN+rVV10": [1.0, 1.8, 2.2], "rev-vdW-DF2": [2.0, 2.5, 2.8], "optB88-vdW": [0.0, 0.4, 1.0], "spread": [2.0, 2.1, 1.8]}}, "at_400_C": {"the inhibitor": "By r²SCAN+rVV10, on TiN(100) the inhibitor stays, and on SiO₂ it is thinned by heat. On TiN(100) heat breaks up a better-held molecule of the layer in very roughly 10^1 s (CH₃O₃S* → CH₃O₂S* + O*, +1.7 eV), though its fragments lie so high, where its path ended, that they would nearly always rejoin. What that leaves can differ from the calculated gap. On TiN(100) the layer may decompose far sooner than calculated, by a scission that wasn't searched. On SiO₂ heat removes a better-held molecule of the layer in very roughly 10^-5 s (CH₃O₃S* + H* → MeSO₃H, +1.9 eV), but that uses up the acidic H, and so only thins it. What that leaves can differ from the calculated gap. By rev-vdW-DF2, on TiN(100) it may decompose. By optB88-vdW, on TiN(100) it thins or decomposes.", "without the inhibitor": "By r²SCAN+rVV10, on TiN(100) the precursor binds by 6.6 eV and stays, and is assumed to be taken up at every collision, which is an upper limit, as any barrier on its way in is left out. On SiO₂ the precursor is taken up by reacting (O–H* + MoCl₅ → O–MoCl₄* + HCl), at about 10^2 s⁻¹. On SiO₂ that reaction may have an easier way than the one that is given, so the rate may be too low. Its calculated uptake is at least tenfold faster on TiN(100) by r²SCAN+rVV10 and rev-vdW-DF2, but within tenfold on the two by optB88-vdW. It's over 1 s⁻¹ on both by all 3 methods."}}}